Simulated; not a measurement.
{"formula": "FeHfSbO6", "space_group": "P4_2nm", "property": "electric field gradients and quadrupole couplings", "method": {"name": "r²SCAN+U (U = 2.5 eV on Fe)", "program": "dft", "known_error": "In our tests on 74 crystals, none a known magnet or with a U, 83 quadrupole couplings lay typically 10% from the measured ones, but small ones can be far off, and in four salts with nearly degenerate d orbitals Fe's Mössbauer splittings were mostly 1.6 to 3 times too large."}, "notes": ["The gradients are for atoms at rest. Vzz is the tensor's principal value of largest size. A coupling is the size of eQVzz/h, for the isotope's tabulated quadrupole moment Q (Stone, IAEA, INDC(NDS)-0833, 2021). A site's number counts its element's sites in the structure's order.", "Spin–orbit coupling is left out, which can move the gradients at and beside Hf and Sb. In our tests it moved some heavy elements' by next to nothing, and Bi's in Bi₂Se₃ by over half.", "The gradients are those of the magnetic state, whose order, uneven filling of the orbitals or slight distortion can give a site a gradient or an asymmetry that the structure's symmetry forbids. Where it makes a site's atoms differ, the largest is given. An NQR line leaves out the hyperfine field of that order, which would split it.", "The remaining notes are on the crystal's structure and ground state.", "In our tests on oxides, the gap in r²SCAN with a U missed measured ones by 0.5 eV on average, and was about as often too wide as too narrow.", "r²SCAN+U can choose the wrong magnetic order, or give one to a crystal that really has none."], "structure": {"cell": {"a": 4.722, "c": 9.38}, "sites": [["Fe", "2a", 0, 0, 0], ["Hf", "2a", 0, 0, 0.3309], ["Sb", "2a", 0, 0, 0.6662], ["O", "4c", 0.1892, 0.1892, 0.8293], ["O", "4c", 0.1957, 0.1957, 0.5063], ["O", "4c", 0.2018, 0.2018, 0.1645]], "relaxed_in": "r²SCAN+U (U = 2.5 eV on Fe)", "starting_structure": "a guess, made by putting other elements into another crystal's structure, and relaxing or resizing it with learned potentials"}, "values": {"sites": {"Fe": {"Vzz_1e21_V_per_m2": 2.52, "asymmetry": 0.14}, "Hf": {"Vzz_1e21_V_per_m2": 17.2, "asymmetry": 0.43, "isotope": "177Hf", "quadrupole_coupling_size_MHz": 1405, "highest_NQR_line_MHz": 295}, "Sb": {"Vzz_1e21_V_per_m2": -4.24, "asymmetry": 0.04, "Vzz_axis": "along c", "isotope": "121Sb", "quadrupole_coupling_size_MHz": 55.7, "highest_NQR_line_MHz": 16.7}, "O1": {"Vzz_1e21_V_per_m2": 7.6, "asymmetry": 0.78, "isotope": "17O", "quadrupole_coupling_size_MHz": 4.7, "highest_NQR_line_MHz": 1.29}, "O2": {"Vzz_1e21_V_per_m2": 8.61, "asymmetry": 0.68, "isotope": "17O", "quadrupole_coupling_size_MHz": 5.33, "highest_NQR_line_MHz": 1.49}, "O3": {"Vzz_1e21_V_per_m2": 8.72, "asymmetry": 0.63, "isotope": "17O", "quadrupole_coupling_size_MHz": 5.4, "highest_NQR_line_MHz": 1.52}}}, "ground_state": {"method": "r²SCAN+U", "program": "dft", "energy_above_hull_meV_per_atom": 25, "magnetic_order": "antiferromagnetic"}, "notes_on_the_results": {"notes": ["By Löwdin's projections, Sb's p orbital along the axis of Vzz holds 0.58 electrons, and the two across it 0.58 each on average. These counts move charge from anions to cations, so they compare only between sites with like neighbours, and to about 0.03 electron. In our tests an imbalance of under 0.2 electron followed the gradient poorly."]}, "run_times": {"this_property": ["r²SCAN+U single point with electric field gradients (36 atoms, 96 k-points, spin-polarised): 73 s on 16 vCPUs (AMD EPYC).", "r²SCAN+U single point (36 atoms, 96 k-points, spin-polarised): 95 s on 16 vCPUs (AMD EPYC).", "Together these used 45 vCPU-minutes."]}}